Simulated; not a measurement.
{"molecule": "CHI3", "what": "The cross section and rate for the ionisation of triiodomethane by electrons, with its polarisability, in the gas", "formula": "CHI3", "about": "Each species is calculated as one molecule in vacuum, in its lowest form found. Molecules are chosen to fill series, and some have never been made.", "series": ["The ions of MHI3, in the gas", "The ions of CI3X, in the gas", "The ions of CHX3, in the gas", "The ions of CH₄₋ₙIₙ, in the gas", "The ions of CHIₙ, in the gas"], "method": {"structure": "The lowest form found of the neutral, a singlet, from starts that the learned potential OrbMol-v2 proposed. It was relaxed in ωB97X-D3(BJ), in PySCF.", "cross_section": "The binary-encounter-Bethe (BEB) model of Kim and Rudd (Phys. Rev. A 50, 3954), a formula with no fitted constant, on the binding and kinetic energies of Hartree–Fock orbitals from PySCF 2.15.1. Those are in def2-TZVP. The level with the largest share (92%) of the orbital that ωB97X-D3(BJ)'s ion lacks is moved to ωB97M-V's vertical ionisation energy, as is any that lies above that, and the others keep Hartree–Fock's energies, which are often too deep. The rates depend strongly on those levels, so they're rougher than the peak. It's the total over all the ions that a collision gives, but leaves out excitation followed by autoionisation. Orbitals of like energies are listed together. Atoms beyond Ne have that basis uncontracted, and SBKJC core potentials, after Huo and Kim (Chem. Phys. Lett. 319, 576). Ionisation from those cores is left out.", "on_G₀W₀'s_levels": "The same sum, on ωB97X-D3(BJ)'s orbitals in that basis, with their binding energies from PySCF's G₀W₀ (density-fitted, by analytic continuation), and with no level moved. Each estimates a band of the photoelectron spectrum, without spin–orbit coupling, though beyond about 20 eV a real band often breaks up into satellites. Levels that DFT puts deeper than 40 eV only keep DFT's energies, and are marked so. A level's make-up is Löwdin's, in the free atoms' orbitals.", "dipole_and_polarisability": "ωB97M-V without its VV10 term, in PySCF, with all electrons in x2c-TZVPPall and diffuse functions. The polarisability is the electronic part alone, from the dipole in small static fields."}, "checks_against_measurements": ["On 13 measured peak cross sections of main-group molecules (etchants, CO2 and halides of Si, Ga, Ge and Sn), BEB on Hartree–Fock's levels is off by a mean of 1.54 Å² (20.6%), and it misses the limits that were set beforehand (20% in values, 50% in their differences, and 85% of those with the right sign). Its mean signed error is -9.8%, and its largest is 3.71 Å². Its differences between related molecules are 38% off, and 10 of the 11 that are clearly not zero have the right sign. On those 13, BEB on G₀W₀'s levels is off by 22.7%, and misses the limits too. On 7 more (alcohols, oxides of nitrogen and C2H2), which are too few to judge, the two are off by 12.5% and 20.6%, or 16.1% and 19.5% with a rough value for SiMe4.", "The rates, and the cross sections away from the peak, aren't checked.", "On 240 measured photoelectron bands up to 20 eV, of 50 small closed-shell molecules with no metal (matched in order), G₀W₀ is off by a mean of 0.24 eV (1.6%) and at most 1.0 eV, which passes the limit of 3% that was set beforehand. On 58 measured first bands of closed shells, many with heavy atoms, G₀W₀ is off by a mean of 0.15 eV (1.3%) and at most 0.5 eV, which passes the limit of 3% that was set beforehand. Radicals' aren't checked.", "On 16 measured polarisabilities (of hydrides, halides, three metallocenes and OsO4), ωB97M-V is off by a mean of 0.31 Å³ (3.6%), which passes the limit of 6% that was set beforehand, as do its trends. It had no case like this one, so this counts as unchecked."], "vertical_ionisation_energy_eV": {"ωB97M-V": 9.21, "PBE0-D3(BJ)": 8.83, "r²SCAN-D4": 8.67, "B2GP-PLYP-D3(BJ)": 8.95, "CCSD(T)": 9.11}, "Hartree–Fock_orbitals_[binding_eV,kinetic_eV,electrons]": [[9.6, 15.0, 2, "moved to the ionisation energy"], [10.1, 14.9, 4], [10.5, 15.4, 2], [11.0, 13.6, 4], [14.1, 18.9, 4], [16.3, 22.4, 2], [21.7, 22.6, 2], [24.7, 11.6, 4], [29.0, 22.1, 2], [309.6, 436.3, 2]], "BEB_cross_section_Å²": {"10 eV": 0.19, "12 eV": 2.0, "15 eV": 5.19, "20 eV": 9.63, "30 eV": 14.6, "50 eV": 17.4, "70 eV": 17.2, "100 eV": 15.8, "200 eV": 11.5, "500 eV": 6.33, "1000 eV": 3.73}, "its_peak": {"eV": 56, "Å²": 17.5}, "BEB_rate_coefficient_for_Maxwellian_electrons_m³_per_s": {"kT = 2 eV": {"value": 9.1e-16, "with_the_methods'_highest_and_lowest_ionisation_energies": [9.1e-16, 1e-15]}, "kT = 3 eV": {"value": 6.5e-15, "with_the_methods'_highest_and_lowest_ionisation_energies": [6.5e-15, 7.1e-15]}, "kT = 5 eV": {"value": 3.6e-14, "with_the_methods'_highest_and_lowest_ionisation_energies": [3.6e-14, 3.8e-14]}, "kT = 10 eV": {"value": 1.6e-13, "with_the_methods'_highest_and_lowest_ionisation_energies": [1.6e-13, 1.6e-13]}}, "on_G₀W₀'s_levels": {"G₀W₀_levels_[binding_eV,kinetic_eV,electrons,make-up]": [[9.3, 15.2, 2, "100% I 5p"], [9.7, 15.0, 4, "99% I 5p"], [10.1, 15.9, 2, "93% I 5p"], [10.5, 13.8, 4, "98% I 5p"], [13.4, 19.5, 4, "53% I 5p, 36% C 2p"], [15.0, 22.7, 2, "46% C 2p, 29% I 5p"], [19.4, 24.4, 2, "47% I 5s"], [21.6, 11.8, 4, "83% I 5s"], [24.9, 21.3, 2, "42% I 5s, 39% C 2s"], [283.4, 435.8, 2, "100% C 1s", "DFT's"]], "BEB_cross_section_Å²": {"10 eV": 0.269, "12 eV": 2.47, "15 eV": 5.95, "20 eV": 10.7, "30 eV": 16.1, "50 eV": 19.0, "70 eV": 18.6, "100 eV": 17.0, "200 eV": 12.3, "500 eV": 6.75, "1000 eV": 3.97}, "its_peak": {"eV": 54, "Å²": 19.0}, "BEB_rate_coefficient_for_Maxwellian_electrons_m³_per_s": {"kT = 2 eV": 1.1e-15, "kT = 3 eV": 7.5e-15, "kT = 5 eV": 4.1e-14, "kT = 10 eV": 1.7e-13}, "agreement": "Its first level, at 9.30 eV, is 1% below ωB97M-V's vertical ionisation energy without its spin–orbit shift. Its peak is 9% above that on Hartree–Fock's levels, and its rate at kT = 3 eV is 16% above theirs."}, "in_ωB97M-V": {"dipole_moment_D": 0.57, "mean_polarisability_Å³": 17.1}, "atoms_in_ωB97X-D3(BJ)_Å": "C 0.000 0.000 0.000; H -0.525 -0.942 -0.089; I -1.444 1.530 -0.152; I 0.946 0.003 1.885; I 1.397 0.081 -1.577", "run_times": ["ωB97X-D3(BJ) relaxations of a neutral species, with its vibrations, and its single points in four functionals and with spin–orbit coupling, and its ions at that structure, its Hartree–Fock orbitals and its dipole in small fields, in PySCF (5 atoms): 408 s on 8 vCPUs (AMD EPYC).", "ωB97X-D3(BJ) single points of a neutral and its cation, with the neutral's Hartree–Fock orbitals and G0W0 levels, in PySCF (5 atoms): 57 s on 4 vCPUs (AMD EPYC)."]}